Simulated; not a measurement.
{"formula": "Pt(SO4)2", "space_group": "C2/m", "property": "band gap", "method": {"name": "HSE06, without phonons or spin–orbit coupling, but for the values that name the coupling", "program": "dft", "known_error": "We have no test on such crystals, and in our tests on nine compounds of Pd, Pt or Ir without moments, none an oxide, fluoride or chloride, HSE06 missed the measured gap by 0.3 eV on average, either way."}, "notes": ["If this gap lies between the filled and the empty d levels of Pt, excitations within that shell can absorb light far below it.", "The change that spin–orbit coupling makes to the gap is from HSE06 made self-consistent with it.", "Coordinates of k are in the reciprocal axes of the conventional cell."], "caution": "The crystal's structure or ground state is in some doubt; see the notes after the results.", "values": {"band_gap_eV": 3.63, "gap_type": "indirect", "valence_top_at": "zone-boundary point k = (1, 0, 0)", "conduction_bottom_at": "zone-boundary point k = (1, 0, −0.5)", "least_direct_gap_eV": 3.79, "least_direct_gap_at": "zone-boundary point k = (1, 0, −0.5)", "band_gap_with_spin_orbit_eV": 3.68, "least_direct_gap_with_spin_orbit_eV": 3.86}, "structure": {"cell": {"a": 9.608, "b": 6.564, "c": 4.546, "beta": 100.89}, "sites": [["Pt", "2a", 0, 0, 0], ["S", "4i", 0.1972, 0, 0.6567], ["O", "4i", 0.1746, 0, 0.3194], ["O", "4i", 0.3455, 0, 0.7639], ["O", "8j", 0.115, 0.1759, 0.765]], "relaxed_in": "r²SCAN+rVV10", "starting_structure": "a calculated one from the Alexandria database"}, "ground_state": {"method": "r²SCAN+rVV10", "program": "dft", "energy_above_hull_meV_per_atom": 0, "band_gap_eV": 2.24, "band_gap_with_spin_orbit_eV": 2.28, "magnetic_order": "none"}, "notes_on_the_results": {"notes": ["The remaining notes are on the crystal's structure and ground state.", "Learned potentials relaxed some other structures of this formula and put them higher, and DFT didn't calculate them, so one may still be lower."]}, "run_times": {"this_property": ["HSE06 single point (11 atoms, 64 k-points): 12 s on 16 vCPUs (AMD EPYC).", "HSE06 single point with band energies (11 atoms, 36 k-points, bands at 2 k-points): 10 s on 16 vCPUs (AMD EPYC).", "HSE06+SOC single point with band energies (11 atoms, 36 k-points, bands at 2 k-points): 59 s on 16 vCPUs (AMD EPYC).", "Together these used 22 vCPU-minutes."]}}